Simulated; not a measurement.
{"formula": "AgPb2Br5", "space_group": "C2/c", "property": "large polarons", "method": {"name": "r²SCAN+rVV10, by Fröhlich's model and Feynman's solution of it, from the band masses, the Born charges and the vibrations at Γ, with the response to a field in r²SCAN", "program": "dft", "known_error": "In our tests on six simple semiconductors and halides, the electrons' coupling lay within 20% of the value that follows from measurements in five (listed by Devreese, arXiv:cond-mat/0004497) and was half of it in CuCl (whose measured phonon we took from memory), and holes, edges of d or f bands and compounds of Pb, Bi or Po weren't tested."}, "notes": ["Spin–orbit coupling is left out. Where an edge is made of the levels of Pb or Br, other than s levels, it can change that carrier's mass severalfold, and the other values change with the mass.", "Masses are in electron masses, at the polar phonons' energy from each band edge, and α is the Fröhlich coupling. The model leaves out short-range forces, which can trap a carrier whatever its α.", "Here k is in the reciprocal vectors of the cell that is given.", "The remaining notes are on the crystal's structure and ground state.", "r²SCAN+rVV10 puts Cu's and Ag's filled d levels too high, so such a compound's gap is typically 1 to 2 eV too narrow, and can close.", "With spin–orbit coupling a gap in r²SCAN+rVV10 is usually too narrow, so it needn't be nearer the real one than the gap without."], "caution": "Some of these results are doubtful; see the notes after them.", "values": {"electron_frohlich_coupling": null, "electron_polaron_binding_meV": null, "electron_polaron_mass_m_e": null, "hole_frohlich_coupling": 5.11, "hole_polaron_binding_meV": 86, "hole_polaron_mass_m_e": null, "mean_longitudinal_polar_phonon_meV": 16}, "structure": {"cell": {"a": 16.569, "b": 7.035, "c": 7.978, "beta": 96.23}, "sites": [["Ag", "4c", 0.25, 0.25, 0], ["Pb", "8f", 0.1041, 0.231, 0.566], ["Br", "4e", 0, 0.0761, 0.25], ["Br", "8f", 0.0873, 0.3811, 0.9235], ["Br", "8f", 0.2212, 0.0876, 0.3176]], "relaxed_in": "r²SCAN+rVV10", "starting_structure": "a measured one from the Crystallography Open Database"}, "ground_state": {"method": "r²SCAN+rVV10", "program": "dft", "energy_above_hull_meV_per_atom": 0, "magnetic_order": "none"}, "notes_on_the_results": {"notes": ["ε∞ is 5.63 and ε₀ is 40.2, and 1/ε∞ − 1/ε₀, as a mean over directions, is 0.151. The longitudinal polar modes that screen most lie between 11 and 19 meV.", "Electrons, at the zone-boundary point k = (1, 0, 0): the conductivity mass is 1.1, and α uses ⟨√m⟩² = 1.5. Summed over the polar modes, α is 5.45, and with a mean phonon of 16 meV the length √(ħ/2mω) is 12.8 Å. The polaron is bound by 93.4 meV, and its mass is 31. With the band's anisotropy, the coupling is taken to add to the polaron's mass as α = 7.90 would in a round band. By direction and band, the masses run from about 0.40 to 4.7 or more, so one mass stands for them only roughly. The polaron's mass is unsure, since at so strong a coupling it rises steeply with any error in α, and the carrier may trap itself. None of these numbers for the electrons counts as a value, since in r²SCAN+rVV10 another valley at a point near k = (0.8, 0.26, 0.2), or a flat stretch of the band, lies within 0.05 eV of their edge, and the model leaves that out.", "Holes, at the zone-boundary point k = (1, 0, 0): the conductivity mass is 0.97, and α uses ⟨√m⟩² = 1.3. Summed over the polar modes, α is 5.11, and with a mean phonon of 16 meV the length √(ħ/2mω) is 14.0 Å. The polaron is bound by 85.8 meV, and its mass is 13. With the band's anisotropy, the coupling is taken to add to the polaron's mass as α = 6.93 would in a round band. By direction and band, the masses run from about 0.60 to 13 or more, so one mass stands for them only roughly. The polaron's mass counts as no value, since at so strong a coupling it rises steeply with any error in α, and the carrier may trap itself."]}, "run_times": {"this_property": ["r²SCAN+rVV10 finite-difference Γ-point phonons with their ground state (16 atoms, 36 k-points): 2.1 min on 16 vCPUs (AMD EPYC).", "r²SCAN DFPT permittivity and Born charges with their ground state (16 atoms, 36 k-points, further k-points of its own for the field's response): 25 s on 16 vCPUs (AMD EPYC).", "r²SCAN+rVV10 single point with band energies, 4 runs (16 atoms, 30 k-points): from 7 s (bands at 15 k-points) to 14 s (bands at 105 k-points) on 16 vCPUs (AMD EPYC), summing to 41 s.", "Together these used 51 vCPU-minutes."]}}